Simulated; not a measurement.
{"guest": "Sc", "face": "hexagonal MoSi₂(10-11)", "about": "Sc in place of Mo, from the face inwards. That bears on whether it gathers at the face of a growing film of MoSi2, or is buried in it. The face was cut from the crystal with a = 4.61, c = 6.60 Å, with Si outermost.", "method": "Plane-wave PAW DFT in VASP 6.6.1, with its usual datasets at 450 eV. rev-vdW-DF2 made the structures, from the proposals of the learned potential PET-MAD. RPBE, BEEF-vdW and r²SCAN+rVV10 are single points on those, with all lengths scaled to each one's own lattice. The face is an ideal one, in a small cell with no other defect, and energies are electronic unless they say otherwise. The slab is Mo18Si40, 10.2 Å thick with its lowest 18 atoms held, in a cell of 0.71 nm² by 23.8 Å. Its k-mesh is 3×3 for structures and 4×4 shifted for energies, which are extrapolated from a Gaussian smearing of 0.2 eV, and have a dipole correction. The slab's runs have no spin, and each state was tested for a magnet from one start in rev-vdW-DF2. Against rev-vdW-DF2's, lengths are +0.5% in RPBE, +0.0% in BEEF-vdW, -0.5% in r²SCAN+rVV10. The guest is counted from solid Sc, and the atom that it replaces from solid Mo, which needn't be in equilibrium with this compound.", "search": "One Mo atom was replaced in each of 4 of its planes. At each site, PET-MAD relaxed 32 starts up to 1.5 Å off the site, and DFT the lowest one or two that stayed within 2.4 Å of it and left the other atoms on theirs. Any structure in which whole planes of the film had slid was set aside, even if lower, since these values are for the unfaulted film. The guest may be lower between the atoms, on top of the face, or where a neighbour has filled the site, none of which is sought here, and nor is any barrier.", "known_errors": ["Our check against measurements, mostly quoted ones, had only lone atoms in pure metals, with no halogen and only two on a lattice site. It added the interstitials' zero-point energies. For the deepest H's energy against the enthalpy of solution in the bulk, in 14 cases (H), rev-vdW-DF2 was off by a mean 0.11 eV (24% of their mean size), and by 21% in the changes between them, which met our mark. The first figure is 42% in RPBE, 52% in BEEF-vdW and 23% in r²SCAN+rVV10. For the face's state against the deepest, beside the enthalpy of segregation, in 15 cases (C, S, Si and H), rev-vdW-DF2 was off by a mean 0.29 eV (23% of their mean size), and by 56% in the changes between them, which missed our mark. The first figure is 25% in RPBE, 25% in BEEF-vdW and 30% in r²SCAN+rVV10. Those on a lattice site were off by 0.70 eV (50%) and 0.75 eV (79%), against measurements that we had marked beforehand as weak.", "In random samples, the differences between a case's states and tops moved by a mean 0.01 eV (1% of their mean size) and at most 0.10 eV, in 174 cases, with two more k-points each way in rev-vdW-DF2. Lone atoms' formation energies then moved by a mean 0.01 eV (1% of their mean size) and at most 0.14 eV, in 171 cases. The Bader charges' grid wasn't tested.", "Our DFT code, a second code with its own datasets, differed on the energies between states and tops by a mean 0.02 eV (1% of their mean size) and at most 0.14 eV, in 122 cases, and in r²SCAN+rVV10 by a mean 0.02 eV (1% of their mean size) and at most 0.15 eV, in 122 cases. It didn't repeat the formation energies.", "On lattice sites, a larger slab moved those differences in rev-vdW-DF2 by a mean 0.11 eV (13% of their mean size) and at most 0.53 eV, in 18 cases, and the formation energies by a mean 0.09 eV (5% of their mean size) and at most 0.59 eV, in 20 cases.", "Between the atoms, a larger slab moved those differences in rev-vdW-DF2 by a mean 0.08 eV (4% of their mean size) and at most 0.37 eV, in 9 cases, and the formation energies by a mean 0.05 eV (4% of their mean size) and at most 0.20 eV, in 9 cases.", "With three times the starts, on the same potential, 1 of 119 states and 1 of 15 tops were new or over 0.05 eV lower."], "sites": [{"site_under_the_outermost_atoms_Å": 1.2, "the_guest_lies": "in the site", "formation_energy_eV": {"rev-vdW-DF2": -0.43, "RPBE": -0.23, "BEEF-vdW": -0.27, "r²SCAN+rVV10": -0.34, "range": "0.20 eV, 63% of their mean size", "signs": "agree"}, "energy_over_that_at_4.6_Å_eV": {"rev-vdW-DF2": -0.8, "RPBE": -0.87, "BEEF-vdW": -0.85, "r²SCAN+rVV10": -1.0, "range": "0.20 eV, 23% of their mean size", "signs": "agree"}, "in_rev-vdW-DF2": {"move_off_the_site_Å": 0.42, "height_over_the_clean_face's_outermost_atoms_Å": -0.79, "nearest_neighbours_Å": {"Si": [2.66, 2.71, 2.78, 2.78, 2.79, 2.81, 2.85, 2.95]}, "bader_charge_e": 1.35, "largest_move_of_a_film_atom_Å": 0.31, "it_and_its_neighbours_Å": "Sc 0.00 0.00 -0.79; Si -2.56 -0.65 -1.09; Si 1.89 1.93 -0.54; Si -1.31 2.30 0.05; Si 1.37 -1.94 -2.25; Si 0.05 -2.64 0.12; Si -1.07 -0.23 -3.37; Si 0.07 2.49 -2.18; Si 1.36 0.58 -3.34"}}, {"site_under_the_outermost_atoms_Å": 1.7, "the_guest_lies": "in the site", "formation_energy_eV": {"rev-vdW-DF2": -0.48, "RPBE": -0.24, "BEEF-vdW": -0.28, "r²SCAN+rVV10": -0.33, "range": "0.24 eV, 72% of their mean size", "signs": "agree"}, "energy_over_that_at_4.6_Å_eV": {"rev-vdW-DF2": -0.86, "RPBE": -0.89, "BEEF-vdW": -0.85, "r²SCAN+rVV10": -1.0, "range": "0.15 eV, 17% of their mean size", "signs": "agree"}, "in_rev-vdW-DF2": {"move_off_the_site_Å": 0.42, "height_over_the_clean_face's_outermost_atoms_Å": -1.26, "nearest_neighbours_Å": {"Si": [2.63, 2.71, 2.73, 2.75, 2.75, 2.77, 2.79, 2.82, 3.09], "Mo": [3.15]}, "bader_charge_e": 1.33, "largest_move_of_a_film_atom_Å": 0.36, "it_and_its_neighbours_Å": "Sc 0.00 0.00 -1.26; Si 2.58 -0.40 -0.93; Si -1.82 -1.77 -2.20; Si -1.52 2.15 -0.52; Si 1.49 1.79 0.21; Si 1.30 -1.98 -2.66; Si -0.01 -2.66 -0.49; Si 0.00 2.38 -2.72; Si -1.75 0.66 -3.36; Si 1.38 0.38 -4.00; Mo -3.14 0.25 -1.22"}}, {"site_under_the_outermost_atoms_Å": 2.4, "the_guest_lies": "in the site", "formation_energy_eV": {"rev-vdW-DF2": 0.41, "RPBE": 0.65, "BEEF-vdW": 0.56, "r²SCAN+rVV10": 0.59, "range": "0.24 eV, 43% of their mean size", "signs": "agree"}, "energy_over_that_at_4.6_Å_eV": {"rev-vdW-DF2": 0.04, "RPBE": 0.01, "BEEF-vdW": -0.01, "r²SCAN+rVV10": -0.08, "range": "0.12 eV, of values near zero", "signs": "differ"}, "in_rev-vdW-DF2": {"move_off_the_site_Å": 0.35, "height_over_the_clean_face's_outermost_atoms_Å": -2.03, "nearest_neighbours_Å": {"Si": [2.64, 2.68, 2.69, 2.72, 2.75, 2.75, 2.76, 2.85, 2.85, 2.86], "Mo": [2.99, 3.09, 3.2]}, "bader_charge_e": 1.28, "largest_move_of_a_film_atom_Å": 0.87, "it_and_its_neighbours_Å": "Sc 0.00 0.00 -2.03; Si 2.50 0.78 -2.35; Si -2.53 0.53 -2.75; Si -1.15 -1.50 -3.95; Si 1.28 -1.96 -3.41; Si -0.07 -2.48 -0.85; Si -1.60 -0.33 0.18; Si -1.35 2.12 -0.90; Si 1.88 0.63 0.02; Si 1.31 0.39 -4.53; Si -0.03 2.50 -3.42; Mo 2.36 -1.65 -1.21; Mo 1.10 2.77 -1.22; Mo -2.53 -1.93 -1.73"}}, {"site_under_the_outermost_atoms_Å": 4.6, "the_guest_lies": "in the site", "formation_energy_eV": {"rev-vdW-DF2": 0.37, "RPBE": 0.64, "BEEF-vdW": 0.58, "r²SCAN+rVV10": 0.67, "range": "0.30 eV, 53% of their mean size", "signs": "agree"}, "in_rev-vdW-DF2": {"move_off_the_site_Å": 0.05, "height_over_the_clean_face's_outermost_atoms_Å": -4.52, "nearest_neighbours_Å": {"Si": [2.58, 2.62, 2.62, 2.63, 2.68, 2.69, 2.73, 2.75, 2.77, 2.79], "Mo": [3.14, 3.15, 3.17, 3.17]}, "bader_charge_e": 1.21, "largest_move_of_a_film_atom_Å": 0.08, "it_and_its_neighbours_Å": "Sc 0.00 0.00 -4.52; Si 1.80 1.76 -3.98; Si -2.51 -0.75 -4.51; Si -1.09 -0.29 -6.88; Si 1.77 -0.66 -2.68; Si -0.05 -2.38 -3.30; Si 0.06 2.42 -5.70; Si 1.34 0.47 -6.85; Si 1.39 -2.05 -5.71; Si -1.39 -0.43 -2.16; Si -1.39 2.09 -3.31; Mo -1.09 -2.71 -5.66; Mo -2.43 1.66 -5.63; Mo 3.10 -0.25 -5.11; Mo 0.45 1.32 -1.67"}}], "run_times": ["rev-vdW-DF2 single points on a crystal at several volumes in VASP, 3 runs (1 to 9 atoms): 353 to 502 s each on 16 vCPUs (AMD EPYC, Intel Xeon).", "RPBE single points on a crystal at several volumes in VASP, 3 runs (1 to 9 atoms): 25 to 166 s each on 16 vCPUs (AMD EPYC, Intel Xeon).", "BEEF-vdW single points on a crystal at several volumes in VASP, 3 runs (1 to 9 atoms): 420 to 733 s each on 16 vCPUs (AMD EPYC).", "r²SCAN+rVV10 single points on a crystal at several volumes in VASP, 3 runs (1 to 9 atoms): 94 to 584 s each on 16 vCPUs (AMD EPYC).", "a search with the learned potential PET-MAD, 5 runs (58 atoms): 38 to 92 s each on 16 vCPUs (AMD EPYC, Intel Xeon).", "rev-vdW-DF2 relaxation of a slab in VASP, with the learned potential PET-MAD choosing the steps, 7 runs (58 atoms): 481 to 1,595 s each on 16 vCPUs (AMD EPYC, Intel Xeon).", "rev-vdW-DF2 single point on a slab in VASP, with Bader's charges by critic2, 5 runs (58 atoms): 281 to 550 s each on 16 vCPUs (AMD EPYC, Intel Xeon).", "RPBE, BEEF-vdW and r²SCAN+rVV10 single points on a slab in VASP, 5 runs (58 atoms): 1,425 to 2,837 s each on 16 vCPUs (AMD EPYC, Intel Xeon).", "rev-vdW-DF2 test for spin in VASP, 5 runs (58 atoms): 787 to 1,243 s each on 16 vCPUs (AMD EPYC, Intel Xeon)."]}